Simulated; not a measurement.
{"material": "amorphous SiO₂/largely crystalline HfO₂ with an oxide layer of Dy, at 3.6×10¹⁴ cations/cm²", "family": "thinner and thicker dipole layers between amorphous silica and largely crystalline hafnia", "design": {"dopant": "Dy", "codopant": null, "share": 50, "cations": 4}, "added_cations_1e14_per_cm2": {"Dy": 3.63}, "method": "Learned potentials made this structure. NEP89 quenched the two films, and PET-MAD relaxed them, and then, with every mass set to 25 u, melted the middle of the stack at 5000 K, held it at 3200 K for 4.5 ps, cooled it to 1400 K in 9 ps and then to 100 K, and relaxed it. r²SCAN in our DFT code at 500 eV (PAW, Γ point, dipole correction) then relaxed it for up to 12 steps, towards 0.12 eV/Å. Atoms tagged 0 stayed where the potentials put them, and those tagged 2 moved as one body. The undoped stacks' and crystalline oxides' values were calculated beforehand in our DFT code, with the same PAW files. A threshold shift is the vacuum step of a blank, which is the same stack with a layer of HfO₂, less this stack's. The learned potential is poor for open 4f shells, so it melted Y in place of Dy, and only the DFT relaxation tells the two apart. There Dy is trivalent, with its 4f electrons held in the core, so their levels are left out of the gap. The blank's layer has as many cations as this one. What HSE06 adds to the blank is taken from a blank with eight. No cell was tested for whether bonds still join the silica to the hafnia.", "check_against_measurements": "At this dose the method failed its check. With La, Al and Y, mean shifts from the blank were 0.165 V off, where predicting no shift gives 0.166, though the three came out in the measured order. From the stack with no layer, which wasn't the check's zero, they were 0.05 V off. The measured values were interpolated or scaled from other doses, and the other elements and quantities are unchecked at this one. Measured with Dy alone, in other stacks: about −0.25 V from a 1 nm cap, of which an unknown share reached the interface (Van Elshocht et al., Journal of Vacuum Science and Technology B 27, 209, 2009).", "limits": "There is no silicon channel, gate metal or fixed charge, and the layer was put at the interface by hand. The potentials have no explicit long-range electrostatics. PET-MAD's energies favour large dipoles more than r²SCAN's do, so it probably exaggerates differences between layers. The slab's free faces can set its gap. The melt's height is fixed by an assumed volume for each oxide, which the added thickness mostly repeats.", "note": "This is one small glass. Its step scatters from glass to glass by 0.6 to 1.2 V, depending on the layer, so only the mean of many is a prediction. A state's shares are as our DFT code divides it among the atoms, and another division would give other shares.", "caution": "Some of these results are doubtful; see the notes after them.", "zero_of_the_shifts": "The blank only adds HfO₂ to HfO₂, which should shift nothing, yet its vacuum step lies 0.21 ± 0.05 V from that of the stack with no layer, for an unknown cause. So the zero of these shifts is unsure by about that much, and those from the blank were mostly more negative than the measured ones. This layer's mean shift is negative from the blank and positive from the stack with no layer, so the calculation doesn't show which way it moves a threshold.", "threshold_shift_of_all_cells_V": {"mean": -0.096, "standard_error": 0.072, "cells": 127, "mean_from_the_stack_with_no_layer": 0.116}, "r2SCAN": {"vacuum_step_hafnia_less_silica_eV": -1.778, "slab_gap_eV": 4.31, "highest_filled_state_shares": {"Si": 0.03, "O": 0.96, "Hf": 0.0, "Dy": 0.01}, "lowest_empty_state_shares": {"Si": 0.0, "O": 0.44, "Hf": 0.55, "Dy": 0.01}, "threshold_shift_V": 0.065, "largest_force_left_eV_per_angstrom": 0.076, "dopants": {"Dy": {"effective_coordination_number": 5.39, "oxygen_bond_angstrom": 2.28, "share_of_its_oxygens_on_Si": 0.57, "share_of_its_oxygens_on_Hf": 0.76}}, "Si_O_Si_bridges": 39, "oxygens_on_one_Si": 18, "O_O_bonds": 0}, "structure_from_the_learned_potentials": {"cell_angstrom": [10.5, 10.5, 29.0], "elements": "Si O Si O O O O Si Si Si O Si Si O O O O O Si O O O Si Si O O Si O O Si Si O Si O O O O O Si O O Si O O O O O Si Si O O O O Si Si O O O O O O Si Si O O O O Si O Si O O O Hf Hf O Hf Hf O Hf Hf O O O O O O O O O Hf Hf Hf O O O O O O O Hf Hf Hf Hf O O O O Hf O O O Hf O O Hf O O O O O Hf O O O O O Hf O O O O Hf O Hf Hf Hf Hf O O O O O Hf Dy O O O O Dy O Dy O Dy", "tags": "1111100100001101100111010101011000010011100001010010110000011100101110112221112112112111112221111212111212121111121222121121221211121111121112211111111111", "positions_angstrom": [[6.352, 6.914, 9.992], [2.871, 6.461, 13.937], [4.011, 5.915, 12.906], [2.357, 0.804, 14.266], [9.463, 3.802, 16.89], [4.228, 0.771, 6.431], [3.615, 0.023, 8.786], [10.177, 6.177, 10.528], [8.544, 1.323, 6.547], [1.654, 8.799, 7.051], [7.317, 7.693, 6.528], [6.32, 3.353, 6.583], [7.687, 4.55, 11.199], [7.18, 3.308, 10.342], [10.498, 6.438, 8.972], [6.634, 5.851, 11.22], [0.805, 5.347, 11.344], [3.289, 8.769, 6.882], [4.272, 9.977, 7.401], [6.717, 8.38, 10.451], [0.126, 0.739, 12.693], [2.038, 4.294, 17.24], [1.027, 1.058, 6.262], [5.756, 2.993, 9.616], [3.034, 5.487, 8.448], [4.931, 1.995, 10.542], [7.544, 6.204, 7.171], [7.997, 9.403, 12.361], [8.376, 9.32, 8.411], [6.757, 9.738, 11.321], [3.682, 0.393, 15.099], [3.107, 3.1, 7.557], [0.102, 6.146, 7.393], [7.594, 2.522, 5.998], [7.888, 10.376, 6.131], [8.969, 5.137, 10.476], [9.104, 5.886, 6.864], [1.35, 9.315, 8.593], [1.197, 3.78, 11.072], [10.444, 2.722, 11.127], [9.815, 7.576, 11.289], [2.081, 4.222, 8.092], [1.308, 1.248, 7.868], [0.946, 4.78, 7.085], [2.177, 1.953, 5.484], [2.347, 3.278, 12.057], [8.712, 1.345, 8.191], [9.223, 2.201, 16.939], [7.343, 9.203, 7.131], [6.665, 4.953, 6.591], [5.546, 10.015, 12.312], [1.139, 9.95, 6.004], [7.237, 0.369, 10.265], [3.972, 5.655, 9.766], [8.544, 0.18, 9.315], [5.803, 9.532, 7.523], [6.145, 2.661, 8.062], [0.892, 7.412, 6.743], [7.179, 6.339, 8.75], [7.818, 4.233, 12.766], [1.55, 3.684, 9.494], [0.266, 1.138, 11.162], [2.012, 0.276, 8.979], [4.918, 3.121, 5.746], [3.511, 5.844, 11.344], [10.025, 1.533, 5.902], [1.741, 0.787, 10.495], [9.08, 8.202, 12.591], [4.936, 4.388, 9.661], [3.613, 2.255, 6.257], [4.815, 7.007, 9.525], [9.811, 0.188, 10.275], [2.07, 9.537, 21.667], [9.076, 7.866, 22.797], [0.337, 5.429, 21.189], [8.929, 6.558, 17.351], [9.066, 2.505, 20.581], [2.196, 7.586, 15.452], [9.086, 4.44, 21.694], [6.761, 5.531, 13.834], [5.524, 7.832, 19.066], [7.327, 6.621, 22.925], [5.407, 4.136, 17.545], [7.374, 1.083, 20.413], [5.574, 1.474, 22.371], [0.31, 8.783, 19.497], [7.238, 6.184, 19.197], [3.779, 1.056, 16.574], [10.047, 8.867, 13.714], [6.788, 4.298, 15.447], [3.817, 0.138, 22.204], [7.318, 0.138, 22.216], [5.574, 7.874, 22.791], [3.846, 8.915, 19.601], [3.708, 3.76, 19.735], [10.295, 1.282, 16.092], [9.376, 1.66, 18.481], [3.829, 9.06, 23.507], [5.416, 9.512, 17.745], [9.077, 1.47, 22.387], [0.429, 0.123, 18.496], [0.48, 0.178, 14.504], [3.824, 0.274, 18.483], [3.837, 5.433, 21.187], [3.749, 6.368, 19.408], [2.076, 1.474, 22.369], [5.248, 6.652, 17.432], [2.065, 6.967, 20.99], [6.929, 5.598, 17.084], [3.899, 1.156, 20.398], [5.624, 1.511, 18.459], [9.261, 9.421, 17.631], [2.07, 2.533, 20.493], [5.587, 4.446, 21.684], [2.125, 9.617, 17.951], [0.316, 0.136, 22.214], [5.567, 6.966, 20.985], [3.826, 6.619, 22.928], [3.843, 9.245, 15.056], [0.322, 9.056, 23.516], [0.998, 9.122, 15.628], [7.283, 10.273, 17.623], [7.316, 9.059, 23.516], [5.277, 6.955, 13.276], [2.086, 4.444, 21.686], [0.327, 6.615, 22.934], [7.391, 3.565, 20.037], [7.342, 5.43, 21.187], [0.324, 3.525, 20.115], [2.026, 1.504, 18.709], [7.362, 9.538, 15.774], [5.576, 9.539, 21.655], [3.717, 5.044, 17.949], [0.386, 6.155, 19.111], [0.326, 5.273, 17.234], [9.064, 7.715, 19.048], [5.742, 2.394, 20.408], [2.073, 7.869, 22.796], [2.508, 6.906, 17.304], [7.714, 1.67, 16.582], [0.253, 0.928, 20.39], [9.08, 6.963, 20.989], [9.07, 9.533, 21.67], [2.142, 7.89, 19.117], [4.14, 2.29, 12.44], [4.81, 4.506, 13.289], [4.928, 1.222, 14.398], [7.355, 8.807, 19.173], [8.282, 7.064, 13.442], [5.706, 2.443, 16.259], [7.03, 6.83, 15.504], [9.082, 7.942, 15.581], [0.466, 6.471, 15.641], [5.904, 8.895, 14.193]]}, "structure_after_r2SCAN": {"cell_angstrom": [10.5, 10.5, 29.0], "elements": "Si O Si O O O O Si Si Si O Si Si O O O O O Si O O O Si Si O O Si O O Si Si O Si O O O O O Si O O Si O O O O O Si Si O O O O Si Si O O O O O O Si Si O O O O Si O Si O O O Hf Hf O Hf Hf O Hf Hf O O O O O O O O O Hf Hf Hf O O O O O O O Hf Hf Hf Hf O O O O Hf O O O Hf O O Hf O O O O O Hf O O O O O Hf O O O O Hf O Hf Hf Hf Hf O O O O O Hf Dy O O O O Dy O Dy O Dy", "tags": "1111100100001101100111010101011000010011100001010010110000011100101110112221112112112111112221111212111212121111121222121121221211121111121112211111111111", "positions_angstrom": [[6.355, 6.825, 10.013], [2.787, 5.903, 13.92], [3.948, 5.484, 12.873], [2.415, 0.318, 14.119], [9.427, 3.173, 16.844], [4.228, 0.771, 6.431], [3.615, 0.023, 8.786], [10.091, 6.062, 10.485], [8.544, 1.323, 6.547], [1.654, 8.799, 7.051], [7.317, 7.693, 6.528], [6.32, 3.353, 6.583], [7.724, 4.435, 11.13], [7.106, 3.153, 10.423], [10.498, 6.438, 8.972], [6.669, 5.723, 11.19], [0.698, 5.262, 11.367], [3.289, 8.769, 6.882], [4.272, 9.977, 7.401], [6.811, 8.276, 10.443], [0.147, 0.587, 12.7], [2.089, 3.569, 17.039], [1.027, 1.058, 6.262], [5.711, 2.937, 9.611], [3.034, 5.487, 8.448], [4.803, 1.947, 10.465], [7.544, 6.204, 7.171], [7.865, 9.414, 12.354], [8.376, 9.32, 8.411], [6.679, 9.684, 11.213], [3.701, -0.196, 14.958], [3.107, 3.1, 7.557], [0.102, 6.146, 7.393], [7.594, 2.522, 5.998], [7.888, 10.376, 6.131], [8.955, 4.949, 10.269], [9.104, 5.886, 6.864], [1.35, 9.315, 8.593], [1.166, 3.711, 11.077], [10.419, 2.638, 11.128], [9.566, 7.385, 11.301], [2.081, 4.222, 8.092], [1.308, 1.248, 7.868], [0.946, 4.78, 7.085], [2.177, 1.953, 5.484], [2.297, 3.151, 12.06], [8.712, 1.345, 8.191], [9.274, 1.549, 16.915], [7.343, 9.203, 7.131], [6.665, 4.953, 6.591], [5.359, 9.821, 12.079], [1.139, 9.95, 6.004], [7.19, 0.335, 10.208], [3.971, 5.586, 9.764], [8.544, 0.18, 9.315], [5.803, 9.532, 7.523], [6.145, 2.661, 8.062], [0.892, 7.412, 6.743], [7.179, 6.339, 8.75], [8.006, 4.18, 12.696], [1.54, 3.679, 9.498], [0.259, 1.062, 11.191], [2.012, 0.276, 8.979], [4.918, 3.121, 5.746], [3.453, 5.62, 11.321], [10.025, 1.533, 5.902], [1.749, 0.745, 10.518], [8.834, 8.1, 12.559], [4.987, 4.375, 9.58], [3.613, 2.255, 6.257], [4.796, 6.968, 9.645], [9.791, 0.135, 10.294], [2.142, 8.666, 21.532], [9.148, 6.994, 22.662], [0.409, 4.558, 21.054], [9.031, 5.871, 17.286], [9.146, 1.653, 20.467], [2.262, 7.073, 15.425], [9.158, 3.568, 21.559], [6.656, 5.045, 13.824], [5.539, 6.968, 18.923], [7.399, 5.749, 22.79], [5.532, 3.272, 17.543], [7.442, 0.194, 20.267], [5.646, 0.602, 22.236], [0.354, 7.972, 19.325], [7.323, 5.317, 19.084], [3.826, 0.342, 16.482], [9.865, 8.619, 13.693], [6.646, 3.585, 15.276], [3.889, -0.733, 22.069], [7.39, -0.734, 22.08], [5.646, 7.003, 22.655], [3.869, 8.06, 19.504], [3.776, 2.889, 19.608], [10.391, 0.687, 16.078], [9.485, 0.97, 18.425], [3.901, 8.189, 23.372], [5.39, 8.64, 17.652], [9.149, 0.598, 22.252], [0.473, -0.669, 18.327], [0.508, -0.269, 14.41], [3.855, -0.575, 18.337], [3.909, 4.561, 21.052], [3.822, 5.499, 19.267], [2.148, 0.602, 22.234], [5.354, 5.768, 17.284], [2.137, 6.095, 20.855], [7.077, 4.728, 17.01], [3.978, 0.286, 20.26], [5.739, 0.597, 18.32], [9.241, 8.736, 17.523], [2.15, 1.676, 20.376], [5.659, 3.575, 21.549], [2.175, 8.771, 17.778], [0.388, -0.736, 22.079], [5.639, 6.094, 20.85], [3.898, 5.747, 22.793], [3.874, 8.673, 14.873], [0.394, 8.184, 23.38], [1.09, 8.634, 15.42], [7.212, 9.543, 17.608], [7.388, 8.187, 23.38], [5.188, 6.509, 13.336], [2.158, 3.572, 21.55], [0.399, 5.743, 22.799], [7.457, 2.688, 19.93], [7.414, 4.559, 21.052], [0.408, 2.662, 20.032], [2.079, 0.665, 18.591], [7.232, 8.92, 15.718], [5.648, 8.667, 21.52], [3.809, 4.211, 17.782], [0.507, 5.319, 18.988], [0.412, 4.631, 17.059], [9.094, 6.947, 18.961], [5.808, 1.531, 20.281], [2.145, 6.998, 22.66], [2.587, 6.144, 17.188], [7.798, 0.977, 16.55], [0.311, 0.042, 20.256], [9.151, 6.091, 20.854], [9.142, 8.662, 21.534], [2.178, 7.045, 19.003], [3.959, 1.864, 12.352], [4.777, 4.067, 13.146], [4.957, 0.639, 14.288], [7.353, 7.971, 19.05], [7.869, 7.1, 13.41], [5.807, 1.677, 16.123], [7.289, 6.003, 15.493], [9.046, 7.41, 15.523], [0.491, 5.996, 15.594], [5.958, 8.544, 13.885]]}, "notes_on_the_results": {"known_limit": "Where our DFT code holds a lanthanide's 4f shell in the core, it uses pslibrary's PAW files with an added f projector. That projector was set by agreement with VASP, so a repeat in VASP isn't wholly independent. "}, "run_times": ["melt and quench of 2 cells with the learned potential PET-MAD, 64 runs (154 atoms): 2,453 to 8,651 s each on 4 vCPUs (AMD EPYC, Intel Xeon).", "r²SCAN relaxation in our DFT code, 128 runs (154 atoms): 119 to 1,497 s each on 16 vCPUs (AMD EPYC, Intel Xeon).", "HSE06 single point in our DFT code, 4 runs (154 atoms): 420 to 805 s each on 16 vCPUs (AMD EPYC, Intel Xeon)."]}